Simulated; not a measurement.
{"formula": "Mo2Te3Se", "space_group": "P3m1", "property": "effective masses", "method": {"name": "r²SCAN+rVV10 without spin–orbit coupling or phonons, as the bare bands' conductivity masses, averaged over each edge's carriers at 300 K", "program": "The DFT code and BoltzTraP2 26.3.1", "known_error": "In our tests against HSE06 with spin–orbit coupling, r²SCAN's mean masses were 8% off for the electrons of 12 semiconductors and 13% off for the holes of nine, which were mostly too light."}, "notes": ["A carrier's mass is the harmonic mean over directions.", "The distance to the next band is the least at one k-point, among the states within 0.1 eV of the edge.", "Spin–orbit coupling on its heavy atoms can change the masses markedly.", "Values are capped at 50 mₑ. A heavier mass is only rough, and the interpolation's noise can make it far too light.", "The remaining notes are on the crystal's structure and ground state.", "Without spin–orbit coupling, a narrow gap in r²SCAN+rVV10 of a compound of Sb, Te, Hg or Tl can be too wide as well as too narrow."], "caution": "The crystal's structure or ground state is in some doubt; see the notes after the results.", "structure": {"cell": {"a": 3.481, "c": 13.903}, "sites": [["Mo", "1a", 0, 0, 0], ["Mo", "1b", "1/3", "2/3", 0.4844], ["Te", "1a", 0, 0, 0.3535], ["Te", "1a", 0, 0, 0.6149], ["Te", "1b", "1/3", "2/3", 0.8683], ["Se", "1b", "1/3", "2/3", 0.114]], "relaxed_in": "r²SCAN+rVV10", "starting_structure": "a calculated one from the Materials Project"}, "values": {"electron_mass_mₑ": 0.85, "electron_masses_by_direction_mₑ": {"in the ab plane": 0.58, "along c": 11}, "electron_density_of_states_mass_mₑ": 2.3, "effective_density_of_conduction_states_at_300_K_per_cm3": 8.9e+19, "conduction_bottom_at": "K", "distance_to_the_next_conduction_band_eV": 0.45, "hole_mass_mₑ": 1.6, "hole_masses_by_direction_mₑ": {"in the ab plane": 1.1, "along c": "over 50"}, "hole_density_of_states_mass_mₑ": 1.9, "effective_density_of_valence_states_at_300_K_per_cm3": 6.8e+19, "valence_top_at": "Γ", "distance_to_the_next_valence_band_eV": 0.39}, "ground_state": {"method": "r²SCAN+rVV10", "program": "dft", "energy_above_hull_meV_per_atom": 21, "magnetic_order": "none"}, "notes_on_the_results": {"notes": ["Holes, whose edge lies at Γ: 1.09 mₑ in the ab plane and 67 along c, with a harmonic mean of 1.62. Their density-of-states mass, with all bands and valleys, is 1.94 mₑ. At the edge's own wavevector, the next band lies 0.79 eV lower. Among the states within 0.1 eV of the edge, that vertical distance falls to about 0.39 eV.", "The remaining notes are on the crystal's structure and ground state.", "Learned potentials relaxed some other structures of this formula and put them higher, and DFT didn't calculate them, so one may still be lower."]}, "run_times": {"this_property": ["r²SCAN+rVV10 single point with band energies, 2 runs (6 atoms, 225 k-points): 9 s (bands at 1 k-point) and 16 s (bands at 50 k-points) on 4 vCPUs (AMD EPYC).", "r²SCAN+rVV10 single point with band energies, 4 runs (6 atoms, 225 k-points): from 12 s (bands at 253 k-points) to 24 s (bands at 320 k-points) on 16 vCPUs (AMD EPYC), summing to 63 s.", "BoltzTraP2, band interpolation and Boltzmann transport (6 atoms, 4 bands, 500 irreducible k-points): 6 s on 4 vCPUs (AMD EPYC).", "Together these used 19 vCPU-minutes."]}}